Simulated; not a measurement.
{"formula": "Sr2LaAgSe4", "space_group": "P2/m", "property": "vacancy", "of": {"defect": "La vacancy", "charge": 0}, "method": {"name": "r²SCAN+rVV10 supercell, relaxed in a fixed cell", "program": "dft", "known_error": "In 25 pure metals the vacancy's energy was 0.3 eV from the measured one on average and up to 1.1 eV off, and five vacancies other than O's in compounds with a gap were 0.2 to 1.1 eV too low; no alloy or metallic compound was checked, and of magnetic compounds only two oxides, whose O vacancies were 0.3 and 0.9 eV too high."}, "notes": ["Only the neutral defect was calculated, though in a crystal with a gap a charged one may cost less.", "The remaining notes are on the crystal's structure and ground state.", "r²SCAN+rVV10 puts Cu's and Ag's filled d levels too high, so such a compound's gap is typically 0.6 to 1.1 eV too narrow, and can close."], "structure": {"cell": {"a": 7.376, "b": 4.361, "c": 7.502, "beta": 109.86}, "sites": [["Ag", "1a", 0, 0, 0], ["Sr", "1f", 0, 0.5, 0.5], ["Sr", "1g", 0.5, 0, 0.5], ["La", "1e", 0.5, 0.5, 0], ["Se", "2m", 0.2544, 0, 0.7573], ["Se", "2n", 0.2452, 0.5, 0.2365]], "relaxed_in": "r²SCAN+rVV10", "starting_structure": "a calculated one from the Alexandria database"}, "values": {"formation_energy_with_its_atom_put_in_its_element_eV": null, "element_as": null, "change_of_net_moment_muB": null}, "ground_state": {"method": "r²SCAN+rVV10", "program": "dft", "energy_above_hull_meV_per_atom": 89, "magnetic_order": "none"}, "notes_on_the_results": {"notes": ["Its energy isn't settled. Of the 45 atoms over 5.2 Å away, it moves 2 by more than the 0.5 Å that is allowed. The largest such move is Ag's 0.53 Å, so the supercell may be too small for it, or the crystal unstable. In a supercell of 64 atoms that repeats every 12.2 Å, the calculation gave 7.27 eV for the vacancy, against double hcp La (space group P6_3/mmc). That is after 1.13 eV was taken off, by an estimate, for electrons or holes that crowd the bands. The vacancy is set against the supercell relaxed without it, which lies 0.11 eV under the undistorted crystal. A lone vacancy's energy in this crystal may be very different, so nothing here counts as a value. A learned potential (PET-OMat) finds the crystal itself ready to distort, as DFT does, so DFT started from the undistorted crystal. There was no general search for other minima, and one may be lower. Six further starting structures for DFT had a new bond between two of the vacancy's anions, or one anion moved into the empty site. One of the first kind gave the lowest form, though those anions moved apart again. Its lead over the other forms may include the crystal's own gain."]}, "run_times": {"this_property": ["The learned potential PET-OMat, relaxations of a supercell with a vacancy (63 atoms, 1 defect position): 47 s on 16 vCPUs (Intel Xeon).", "r²SCAN+rVV10 relaxation in a fixed cell, 10 runs (9 k-points): from 76 s (64 atoms, 6 steps) to 7.8 min (63 atoms, spin-polarised, 16 steps) on 16 vCPUs, summing to 41 min.", "r²SCAN+rVV10 single point, 17 runs: from 36 s (63 atoms, 12 k-points) to 2.6 min (63 atoms, 9 k-points, spin-polarised) on 16 vCPUs, summing to 26 min.", "r²SCAN+rVV10 single point, 2 runs (8 atoms): 9 s (72 k-points) and 10 s (96 k-points) on 4 vCPUs (AMD EPYC).", "Together these used 18 vCPU-hours.", "Its runs, timed or not, include those on the perfect crystal, but not any shared ones behind its element's energy."]}}